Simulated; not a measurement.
{"formula": "Sr6MgIn5", "space_group": "Immm", "property": "plasma frequency and Fermi velocity", "method": {"name": "r²SCAN", "program": "The DFT code and BoltzTraP2 26.3.1", "known_error": "In our tests on 28 metals, its plasma frequencies missed the measured ones by 13% in the median and were mostly too high, most of all in the magnets Fe and FeSn, at 1.7 and 2.6 times the measured."}, "notes": ["BoltzTraP2 interpolated the bands from 1634 irreducible k-points. The sums over the Fermi surface are at 300 K, without spin–orbit coupling. The plasma frequency is Drude's, unscreened. All electrons are taken to have one mean free path λ, which isn't calculated. Correlations that make electrons heavier are left out.", "These are the figures of the magnetic order that is given, and can change much with that order."], "caution": "The crystal's structure or ground state is in some doubt; see the notes after the results.", "values": {"plasma_frequency_eV": 3.85, "rms_fermi_velocity_1e5_m_per_s": 6.26, "resistivity_times_mean_free_path_1e-16_ohm_m2": 23.0, "lowest_plasma_frequency_eV": 3.59, "highest_plasma_frequency_eV": 4.02, "resistivity_times_mean_free_path_along_best_axis_1e-16_ohm_m2": 21.1, "resistivity_times_mean_free_path_along_worst_axis_1e-16_ohm_m2": 25.8, "spin_polarisation_of_current_percent": 7}, "structure": {"cell": {"a": 5.741, "b": 8.199, "c": 17.214}, "sites": [["Sr", "4g", 0, 0.2564, 0], ["Sr", "8l", 0, 0.2472, 0.3306], ["Mg", "2b", 0, 0.5, 0.5], ["In", "2c", 0.5, 0.5, 0], ["In", "4i", 0, 0, 0.1603], ["In", "4j", 0.5, 0, 0.334]], "relaxed_in": "r²SCAN", "starting_structure": "a calculated one from the Alexandria database"}, "ground_state": {"method": "r²SCAN", "program": "dft", "energy_above_hull_meV_per_atom": 26, "magnetic_order": "ferrimagnetic", "kind_of_order_is_decided_in_this_method": false}, "notes_on_the_results": {"notes": ["The plasma frequency is 4.02 eV along a, 3.93 along c and 3.59 along b, with a root mean square of 3.85.", "The resistivity times λ is 21.1 × 10⁻¹⁶ Ω m² along a, 22.5 along c and 25.8 along b, with a harmonic mean of 23.0.", "The mean plasma frequency is 2.63 eV for the spin of the positive moments and 2.82 eV for the spin of the negative moments, which add in squares. In these sums the two spins have 0.23 and 0.26 states per eV and atom, with root-mean-square velocities of 6.28 and 6.23 × 10⁵ m/s. With one relaxation time, the current's spin polarisation is 7%, in favour of the spin of the negative moments.", "The remaining notes are on the crystal's structure and ground state.", "DFT often gives a metal weak moments that the real one lacks, so this one's may not be real."]}, "run_times": {"this_property": ["r²SCAN single point with band energies, 10 runs (12 atoms, 240 k-points, spin-polarised): from 51 s (bands at 42 k-points) to 1.9 min (bands at 817 k-points) on 16 vCPUs (AMD EPYC), summing to 13 min.", "BoltzTraP2, band interpolation and Boltzmann transport, 5 runs (12 atoms, 16 bands): from 6 s (98 irreducible k-points) to 20 s (1,634 irreducible k-points) on 4 vCPUs (AMD EPYC), summing to 55 s.", "Together these used 3.5 vCPU-hours."]}}